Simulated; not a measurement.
{"material": "amorphous SiO₂/largely crystalline HfO₂ with an oxide layer of 50% Ba and 50% Ta", "family": "dipole layers between amorphous silica and largely crystalline hafnia", "design": {"dopant": "Ta", "codopant": "Ba", "share": 50}, "added_cations_1e14_per_cm2": {"Ba": 3.63, "Ta": 3.63}, "method": "Learned potentials made this structure. NEP89 quenched the two films, and PET-MAD relaxed them, and then, with every mass set to 25 u, melted the middle of the stack at 5000 K, held it at 3200 K for 4.5 ps, cooled it to 1400 K in 9 ps and then to 100 K, and relaxed it. r²SCAN at 500 eV (PAW, Γ point, dipole correction) then relaxed it for up to 12 steps, towards 0.12 eV/Å. Atoms tagged 0 stayed where the potentials put them, and those tagged 2 moved as one body. The undoped stacks' and crystalline oxides' values were calculated beforehand in the DFT code, with the same PAW files. A threshold shift is the vacuum step of a blank, which is the same stack with a layer of HfO₂, less this stack's.", "check_against_measurements": "This method missed its check: for six elements, differences between mean shifts were 0.32 V off, where 0.25 was allowed and predicting no change gives 0.44. That supports a large change's direction, and not its size. The other quantities are unchecked. No measured shift was compared for Ba.", "limits": "There is no silicon channel, gate metal or fixed charge, and the layer was put at the interface by hand. The potentials have no explicit long-range electrostatics. PET-MAD's energies favour large dipoles more than r²SCAN's do, so it probably exaggerates differences between layers. The slab's free faces can set its gap. The melt's height is fixed by an assumed volume for each oxide, which the added thickness mostly repeats.", "note": "This is one small glass. Its step scatters from glass to glass by 0.6 to 1.2 V, depending on the layer, so only the mean of many is a prediction. A state's shares are as the DFT code divides it among the atoms, and another division would give other shares.", "zero_of_the_shifts": "The blank only adds HfO₂ to HfO₂, which should shift nothing, yet its vacuum step lies 0.26 ± 0.05 V from that of the stack with no layer, for an unknown cause. So the zero of these shifts is unsure by about that much, and those from the blank were mostly more negative than the measured ones.", "threshold_shift_of_all_cells_V": {"mean": -0.731, "standard_error": 0.082, "cells": 128, "mean_from_the_stack_with_no_layer": -0.466}, "r2SCAN": {"vacuum_step_hafnia_less_silica_eV": -1.14, "slab_gap_eV": 4.068, "highest_filled_state_shares": {"Si": 0.05, "O": 0.92, "Hf": 0.0, "Ba": 0.03, "Ta": 0.0}, "lowest_empty_state_shares": {"Si": 0.0, "O": 0.4, "Hf": 0.59, "Ba": 0.0, "Ta": 0.01}, "threshold_shift_V": -0.333, "largest_force_left_eV_per_angstrom": 0.109, "dopants": {"Ba": {"effective_coordination_number": 4.97, "oxygen_bond_angstrom": 2.705, "share_of_its_oxygens_on_Si": 0.53, "share_of_its_oxygens_on_Hf": 0.29}, "Ta": {"effective_coordination_number": 4.42, "oxygen_bond_angstrom": 1.907, "share_of_its_oxygens_on_Si": 0.12, "share_of_its_oxygens_on_Hf": 0.56}}, "Si_O_Si_bridges": 44, "oxygens_on_one_Si": 8, "O_O_bonds": 0}, "structure_from_the_learned_potentials": {"cell_angstrom": [10.5, 10.5, 30.0], "elements": "Si Si O O O O O Si O O Si O O O Si O O O Si O O Si Si O O O O Si O O O O Si O Si O Si O Si O O O O O Si O Si Si Si O O Si Si O O O O O O Si O O O O O Si O Si Si O Si O O O O Hf O Hf Hf Hf O O O O O O Hf Hf Hf O O O Hf Hf Hf O O O O O Hf O O O O Hf Hf O O Hf O Hf O O O Hf Hf O O O Hf Hf O O Hf O Hf Hf O Hf O Hf O O O O O O O O O O O O O Ba O Ba O O Ta O O Ta O Ba O Ta O Ba O O Ta O O O", "tags": "0001110101000000110010010001101100011110110111111000000001011011000101102221221221121121121221121121222211112222121212121211112221221111111122221111111111111111111111", "positions_angstrom": [[7.484, 8.54, 6.333], [7.099, 0.85, 6.322], [1.597, 6.34, 5.991], [5.306, 0.314, 12.117], [5.663, 4.762, 12.453], [8.165, 9.816, 11.589], [4.735, 9.194, 9.0], [1.798, 9.324, 11.68], [6.748, 2.186, 5.455], [0.407, 10.114, 11.373], [2.865, 2.581, 6.458], [6.34, 3.605, 7.566], [8.898, 7.745, 6.38], [1.711, 3.65, 6.021], [1.023, 4.974, 6.632], [5.766, 0.5, 7.221], [5.707, 5.384, 15.016], [9.504, 0.437, 18.676], [5.43, 6.338, 6.097], [4.28, 2.982, 5.818], [6.144, 2.564, 11.091], [6.027, 9.98, 8.472], [9.657, 0.68, 8.152], [10.05, 2.508, 11.703], [5.428, 6.012, 7.712], [2.886, 7.628, 7.948], [1.308, 4.886, 8.234], [6.428, 4.416, 13.932], [1.172, 6.231, 10.638], [9.919, 5.189, 6.441], [6.434, 0.411, 9.724], [4.199, 6.004, 20.651], [6.574, 5.019, 8.349], [10.076, 2.051, 8.946], [5.82, 3.424, 6.025], [1.685, 2.873, 10.33], [5.423, 1.143, 10.745], [3.787, 1.404, 14.184], [0.348, 6.98, 11.827], [6.456, 7.503, 5.667], [3.925, 1.403, 10.186], [9.98, 4.477, 9.886], [7.07, 8.876, 7.881], [1.387, 8.004, 12.54], [5.54, 4.081, 10.994], [6.452, 4.919, 9.946], [9.326, 5.727, 14.258], [4.168, 0.114, 13.333], [9.47, 9.464, 10.791], [3.097, 2.569, 8.057], [2.08, 8.963, 5.862], [1.762, 10.338, 6.692], [2.645, 7.499, 6.343], [8.332, 1.097, 7.342], [2.472, 10.2, 8.136], [7.482, 9.965, 5.521], [10.321, 6.966, 8.391], [2.548, 8.81, 10.348], [4.007, 6.961, 5.654], [0.42, 5.69, 9.317], [9.689, 7.829, 11.052], [2.395, 1.121, 5.937], [9.45, 9.969, 9.227], [4.052, 3.956, 10.318], [0.201, 0.15, 7.021], [9.241, 6.435, 7.27], [7.943, 5.784, 7.961], [0.014, 2.944, 10.249], [3.154, 8.936, 8.87], [3.957, 4.08, 18.96], [3.146, 2.746, 9.661], [5.884, 4.93, 5.369], [5.589, 4.186, 22.614], [5.592, 7.687, 22.608], [8.117, 0.693, 22.809], [0.13, 7.705, 20.476], [8.114, 7.691, 22.806], [4.333, 0.686, 24.192], [5.53, 0.741, 20.407], [9.583, 4.189, 24.204], [2.863, 7.684, 22.799], [3.537, 6.891, 15.578], [6.739, 5.759, 20.81], [0.342, 0.7, 22.61], [3.959, 0.839, 18.919], [1.456, 5.95, 20.908], [4.334, 4.185, 24.197], [2.769, 2.446, 19.414], [2.679, 9.652, 19.208], [5.623, 2.439, 24.572], [9.43, 4.735, 18.58], [0.338, 4.187, 22.621], [9.583, 7.69, 24.193], [8.022, 6.112, 19.169], [10.391, 4.212, 20.544], [3.183, 2.432, 24.626], [1.472, 9.507, 20.908], [9.475, 2.48, 20.587], [0.374, 9.441, 24.555], [1.506, 2.34, 21.005], [1.751, 9.437, 23.088], [0.341, 7.686, 22.61], [2.867, 0.69, 22.801], [3.184, 9.435, 24.613], [9.435, 9.462, 20.736], [8.05, 9.453, 19.176], [5.315, 4.094, 20.568], [6.575, 5.512, 17.803], [8.433, 5.945, 24.625], [9.586, 0.691, 24.195], [5.594, 0.697, 22.612], [1.747, 2.437, 23.1], [1.715, 7.761, 18.987], [5.622, 9.438, 24.559], [2.974, 9.293, 17.238], [6.999, 5.939, 23.097], [10.475, 0.774, 20.548], [8.114, 4.19, 22.818], [6.635, 0.353, 18.81], [3.184, 5.94, 24.623], [5.425, 7.646, 20.538], [7.002, 9.441, 23.096], [4.139, 2.43, 20.878], [0.73, 8.114, 15.862], [0.245, 4.26, 17.142], [6.612, 2.516, 20.853], [4.332, 7.684, 24.187], [1.746, 5.934, 23.1], [8.436, 9.44, 24.624], [2.692, 5.75, 19.246], [0.373, 5.942, 24.571], [6.999, 2.441, 23.102], [4.245, 9.24, 20.35], [8.352, 9.756, 14.36], [0.028, 0.166, 15.72], [9.317, 7.656, 18.922], [9.394, 5.974, 20.823], [6.759, 7.807, 19.082], [6.728, 9.493, 21.004], [9.43, 2.591, 16.91], [8.435, 2.439, 24.631], [5.622, 5.938, 24.564], [0.375, 2.436, 24.574], [2.863, 4.186, 22.815], [4.8, 9.411, 14.145], [6.749, 8.086, 13.186], [1.456, 2.554, 16.931], [1.496, 2.115, 13.594], [4.024, 6.848, 18.067], [10.166, 4.814, 15.29], [0.055, 1.221, 17.258], [6.516, 2.894, 14.262], [1.384, 0.823, 18.907], [2.289, 7.556, 16.724], [8.89, 7.159, 14.903], [8.074, 1.473, 12.972], [8.38, 9.246, 17.074], [9.389, 8.933, 15.612], [2.713, 10.313, 12.551], [5.332, 0.05, 16.433], [1.643, 5.782, 17.32], [6.109, 7.958, 16.196], [5.353, 6.417, 16.606], [7.941, 5.086, 13.688], [10.26, 5.976, 12.932], [1.36, 4.04, 19.106]]}, "structure_after_r2SCAN": {"cell_angstrom": [10.5, 10.5, 30.0], "elements": "Si Si O O O O O Si O O Si O O O Si O O O Si O O Si Si O O O O Si O O O O Si O Si O Si O Si O O O O O Si O Si Si Si O O Si Si O O O O O O Si O O O O O Si O Si Si O Si O O O O Hf O Hf Hf Hf O O O O O O Hf Hf Hf O O O Hf Hf Hf O O O O O Hf O O O O Hf Hf O O Hf O Hf O O O Hf Hf O O O Hf Hf O O Hf O Hf Hf O Hf O Hf O O O O O O O O O O O O O Ba O Ba O O Ta O O Ta O Ba O Ta O Ba O O Ta O O O", "tags": "0001110101000000110010010001101100011110110111111000000001011011000101102221221221121121121221121121222211112222121212121211112221221111111122221111111111111111111111", "positions_angstrom": [[7.484, 8.54, 6.333], [7.099, 0.85, 6.322], [1.597, 6.34, 5.991], [5.271, 0.317, 12.099], [5.575, 4.777, 12.425], [8.148, 9.9, 11.543], [4.735, 9.194, 9.0], [1.765, 9.389, 11.646], [6.748, 2.186, 5.455], [0.388, 10.166, 11.292], [2.865, 2.581, 6.458], [6.34, 3.605, 7.566], [8.898, 7.745, 6.38], [1.711, 3.65, 6.021], [1.023, 4.974, 6.632], [5.766, 0.5, 7.221], [5.629, 5.445, 14.96], [9.399, 0.633, 18.505], [5.43, 6.338, 6.097], [4.28, 2.982, 5.818], [6.124, 2.578, 11.083], [6.027, 9.98, 8.472], [9.657, 0.68, 8.152], [10.089, 2.546, 11.704], [5.428, 6.012, 7.712], [2.886, 7.628, 7.948], [1.308, 4.886, 8.234], [6.372, 4.48, 13.892], [1.174, 6.267, 10.615], [9.919, 5.189, 6.441], [6.419, 0.423, 9.716], [4.089, 6.195, 20.47], [6.574, 5.019, 8.349], [10.076, 2.051, 8.946], [5.82, 3.424, 6.025], [1.689, 2.91, 10.311], [5.409, 1.155, 10.736], [3.788, 1.489, 14.126], [0.327, 7.044, 11.77], [6.456, 7.503, 5.667], [3.913, 1.418, 10.183], [9.976, 4.486, 9.876], [7.07, 8.876, 7.881], [1.347, 8.07, 12.505], [5.521, 4.094, 10.97], [6.468, 4.921, 9.945], [9.239, 5.848, 14.137], [4.099, 0.168, 13.291], [9.446, 9.512, 10.756], [3.097, 2.569, 8.057], [2.08, 8.963, 5.862], [1.762, 10.338, 6.692], [2.645, 7.499, 6.343], [8.332, 1.097, 7.342], [2.472, 10.2, 8.136], [7.482, 9.965, 5.521], [10.321, 6.966, 8.391], [2.569, 8.833, 10.358], [4.007, 6.961, 5.654], [0.419, 5.694, 9.312], [9.67, 7.885, 10.997], [2.395, 1.121, 5.937], [9.421, 9.956, 9.182], [4.057, 3.983, 10.256], [0.201, 0.15, 7.021], [9.241, 6.435, 7.27], [7.943, 5.784, 7.961], [0.025, 2.959, 10.236], [3.154, 8.936, 8.87], [3.837, 4.284, 18.753], [3.145, 2.758, 9.65], [5.884, 4.93, 5.369], [5.467, 4.39, 22.421], [5.47, 7.891, 22.414], [7.995, 0.897, 22.615], [0.026, 7.916, 20.291], [7.992, 7.895, 22.612], [4.211, 0.891, 23.998], [5.419, 0.951, 20.221], [9.46, 4.393, 24.01], [2.741, 7.888, 22.605], [3.493, 7.048, 15.44], [6.633, 5.984, 20.659], [0.22, 0.904, 22.417], [3.86, 1.039, 18.74], [1.338, 6.16, 20.713], [4.212, 4.389, 24.004], [2.668, 2.647, 19.222], [2.577, 9.85, 19.009], [5.501, 2.643, 24.378], [9.332, 4.95, 18.407], [0.216, 4.391, 22.427], [9.461, 7.894, 23.999], [7.922, 6.316, 19.022], [10.276, 4.418, 20.364], [3.061, 2.637, 24.433], [1.366, 9.704, 20.71], [9.371, 2.686, 20.393], [0.252, 9.646, 24.361], [1.402, 2.532, 20.809], [1.629, 9.642, 22.894], [0.219, 7.89, 22.416], [2.745, 0.894, 22.608], [3.062, 9.639, 24.419], [9.325, 9.668, 20.574], [7.947, 9.652, 19.028], [5.232, 4.307, 20.346], [6.4, 5.63, 17.779], [8.311, 6.149, 24.432], [9.464, 0.895, 24.002], [5.472, 0.901, 22.419], [1.625, 2.641, 22.907], [1.604, 7.962, 18.779], [5.5, 9.642, 24.366], [2.878, 9.492, 17.049], [6.877, 6.143, 22.903], [10.374, 0.981, 20.364], [7.992, 4.394, 22.624], [6.546, 0.569, 18.647], [3.062, 6.144, 24.43], [5.31, 7.839, 20.346], [6.879, 9.646, 22.902], [4.037, 2.661, 20.677], [0.653, 8.282, 15.69], [0.164, 4.433, 17.0], [6.506, 2.721, 20.66], [4.21, 7.888, 23.993], [1.624, 6.138, 22.906], [8.314, 9.644, 24.43], [2.585, 5.946, 19.073], [0.251, 6.146, 24.378], [6.877, 2.645, 22.909], [4.138, 9.429, 20.14], [8.22, 9.876, 14.246], [-0.089, 0.335, 15.544], [9.224, 7.858, 18.748], [9.274, 6.182, 20.657], [6.666, 8.008, 18.906], [6.61, 9.694, 20.812], [9.34, 2.772, 16.767], [8.313, 2.644, 24.437], [5.5, 6.142, 24.37], [0.253, 2.641, 24.381], [2.741, 4.39, 22.621], [4.681, 9.462, 14.122], [6.631, 8.191, 13.098], [1.373, 2.729, 16.742], [1.525, 2.321, 13.605], [3.926, 7.082, 17.932], [10.083, 4.948, 15.167], [-0.04, 1.389, 17.084], [6.496, 2.966, 14.255], [1.28, 1.019, 18.71], [2.218, 7.74, 16.554], [8.814, 7.294, 14.751], [8.096, 1.584, 12.937], [8.284, 9.419, 16.926], [9.291, 9.08, 15.473], [2.647, 10.406, 12.517], [5.316, 0.265, 16.298], [1.57, 5.956, 17.136], [6.097, 8.041, 16.053], [5.263, 6.557, 16.494], [7.857, 5.182, 13.596], [10.198, 6.025, 12.83], [1.248, 4.231, 18.929]]}, "run_times": ["melt and quench of 2 cells with the learned potential PET-MAD, 64 runs (166 atoms): 1,967 to 9,373 s each on 4 vCPUs (AMD EPYC, Intel Xeon).", "r²SCAN relaxation, 128 runs (166 atoms): 128 to 1,095 s each on 16 vCPUs (AMD EPYC, Intel Xeon).", "HSE06 single point, 4 runs (166 atoms): 546 to 1,048 s each on 16 vCPUs (AMD EPYC, Intel Xeon)."]}